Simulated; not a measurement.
{"formula": "BaB4S7", "space_group": "Pmn2_1", "property": "electric field gradients and quadrupole couplings", "method": {"name": "r²SCAN", "program": "dft", "known_error": "In our tests on 74 crystals, 83 quadrupole couplings of various elements lay typically 10% from the measured ones, and within 25% four times in five, though small ones can be far off."}, "notes": ["The gradients are for atoms at rest. Vzz is the tensor's principal value of largest size. A coupling is the size of eQVzz/h, for the isotope's tabulated quadrupole moment Q (Stone, IAEA, INDC(NDS)-0833, 2021). A site's number counts its element's sites in the structure's order.", "The remaining notes are on the crystal's structure and ground state.", "The gap in r²SCAN is typically 20 to 30% too narrow, by our tests."], "caution": "Some of these results are doubtful; see the notes after them.", "values": {"sites": {"Ba": {"Vzz_1e21_V_per_m2": 2.62, "asymmetry": 0.44, "isotope": "137Ba", "quadrupole_coupling_size_MHz": 14.9, "highest_NQR_line_MHz": 7.7}, "B1": {"Vzz_1e21_V_per_m2": 0.47, "asymmetry": 0.31, "Vzz_axis": "towards a neighbouring S", "isotope": "11B", "quadrupole_coupling_size_MHz": 0.461, "highest_NQR_line_MHz": 0.234}, "B2": {"Vzz_1e21_V_per_m2": 0.79, "asymmetry": 0.96, "Vzz_axis": "at 83° to its shortest bond (to S)", "isotope": "11B", "quadrupole_coupling_size_MHz": 0.777, "highest_NQR_line_MHz": 0.444}, "S1": {"Vzz_1e21_V_per_m2": -15.4, "asymmetry": 0.91, "isotope": "33S", "quadrupole_coupling_size_MHz": 25.8, "highest_NQR_line_MHz": 14.6}, "S2": {"Vzz_1e21_V_per_m2": -13.6, "asymmetry": 0.99, "isotope": "33S", "quadrupole_coupling_size_MHz": 22.9, "highest_NQR_line_MHz": 13.2}, "S3": {"Vzz_1e21_V_per_m2": 13.2, "asymmetry": 0.94, "isotope": "33S", "quadrupole_coupling_size_MHz": 22.2, "highest_NQR_line_MHz": 12.6}, "S4": {"Vzz_1e21_V_per_m2": -15.3, "asymmetry": 0.09, "isotope": "33S", "quadrupole_coupling_size_MHz": 25.7, "highest_NQR_line_MHz": 12.8}}}, "structure": {"cell": {"a": 13.388, "b": 5.581, "c": 5.38}, "sites": [["Ba", "2a", 0, 0.1987, 0], ["B", "4b", 0.1243, 0.6715, 0.4076], ["B", "4b", 0.248, 0.1761, 0.4302], ["S", "2a", 0, 0.8093, 0.5247], ["S", "4b", 0.1284, 0.7126, 0.0527], ["S", "4b", 0.1283, 0.3415, 0.5037], ["S", "4b", 0.2371, 0.8459, 0.5536]], "relaxed_in": "r²SCAN", "starting_structure": "a calculated one from the Alexandria database"}, "ground_state": {"method": "r²SCAN", "program": "dft", "energy_above_hull_meV_per_atom": 15, "magnetic_order": "none"}, "notes_on_the_results": {"notes": ["By Löwdin's projections, B1's p orbital along the axis of Vzz holds 0.75 electrons, and the two across it 0.79 each on average; B2's p orbital along the axis of Vzz holds 0.73 electrons, and the two across it 0.80 each on average. These counts move charge from anions to cations, so they compare only between sites with like neighbours, and to about 0.03 electron. In our tests an imbalance of under 0.2 electron followed the gradient poorly.", "Where the asymmetry is near 1, Vzz's sign and axis say little."]}, "run_times": {"this_property": ["r²SCAN single point with electric field gradients (24 atoms, 100 k-points): 8 s on 16 vCPUs (AMD EPYC).", "r²SCAN single point (24 atoms, 100 k-points): 14 s on 16 vCPUs (AMD EPYC).", "Together these used 5.9 vCPU-minutes."]}}